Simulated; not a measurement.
{"formula": "ZnAl4O7", "space_group": "C2/c", "property": "surface energy and band edges", "of": {"face": "(1 0 0)", "termination": "half a plane of ZnO, with AlO2 at 1.31 Å beneath it as cut"}, "method": {"name": "r²SCAN on a slab, with HSE06 for the band edges that are marked so", "program": "dft", "known_error": "In our tests on ten faces, ionisation energies were on average 0.4 eV off in HSE06 and 0.8 in r²SCAN, and up to 1.1 and 1.7 too low (MgO), and seven faces' affinities 0.3 and 0.4 eV off on average, and up to 0.9 and 1.2; the surface energy is untested."}, "notes": ["The band edges are the crystal's own, and leave out the face's states in the gap.", "The cut leaves half of one plane on each side, and a face that ends in a whole plane can have very different values.", "The cut breaks 8.7 Al–O (1.82 to 2.15 Å) and 8.7 Zn–O (1.98 to 2.01 Å) bonds per nm², for the two new faces together.", "The slab is bare and stoichiometric. A learned potential (PET-OMat) chose its cut and starting positions, from which r²SCAN relaxed it, with its middle held. A reconstruction may have been missed.", "The remaining notes are on the crystal's structure and ground state.", "The gap in r²SCAN is typically 20 to 30% too narrow, by our tests."], "caution": "Some of these results are doubtful; see the notes after them.", "structure": {"cell": {"a": 12.597, "b": 8.923, "c": 5.134, "beta": 109.3}, "sites": [["Zn", "4e", 0, 0.18, 0.25], ["Al", "8f", 0.1127, 0.4368, 0.6646], ["Al", "8f", 0.1564, 0.087, 0.8236], ["O", "4e", 0, 0.4706, 0.25], ["O", "8f", 0.108, 0.2434, 0.61], ["O", "8f", 0.1091, 0.0705, 0.1068], ["O", "8f", 0.1957, 0.4419, 0.0324]], "relaxed_in": "r²SCAN", "starting_structure": "a guess, made by putting other elements into another crystal's structure, and relaxing or resizing it with learned potentials", "slab": {"atoms": 72, "thickness_A": 17.8, "surface_cell": {"a": 5.13, "b": 8.92, "gamma": 90.0}}}, "values": {"surface_energy_J_per_m2": 1.36, "ionisation_energy_eV": 7.59, "electron_affinity_eV": 2.89, "ionisation_energy_hse06_eV": 8.38, "electron_affinity_hse06_eV": 2.53, "gap_at_face_eV": 3.46, "filled_surface_states_above_valence_top_eV": 0.9, "empty_surface_states_below_conduction_bottom_eV": 0.34, "tensile_surface_stress_averaged_over_directions_N_per_m": -2.0, "outer_atoms_move_out_from_slab_middle_A": {"O": -0.39, "Zn": -0.8}}, "ground_state": {"method": "r²SCAN", "program": "dft", "energy_above_hull_meV_per_atom": 88, "magnetic_order": "none"}, "notes_on_the_results": {"notes": ["Relaxing forms new Zn–O bonds of 1.93 Å in place of severed ones.", "It moves Zn atoms by up to 1.1 Å, so the values are of a face that has rearranged, and may no longer end as it was cut."]}, "run_times": {"this_property": ["The learned potential PET-OMat, first guess at the structure, which DFT may not use (24 atoms): 13 s on 4 vCPUs (AMD EPYC).", "The learned potential PET-OMat, screening and relaxations of candidate slabs, 4 runs: from 2.0 min (at most 128 atoms, 1 face) to 10 min (at most 128 atoms, 14 faces) on 16 vCPUs (AMD EPYC), summing to 20 min.", "r²SCAN relaxation in a fixed cell, 6 runs (cell with vacuum): from 18 s (96 atoms, 4 k-points, 5 steps) to 57 s (144 atoms, 4 k-points, 6 steps) on 16 vCPUs (AMD EPYC), summing to 3.0 min.", "r²SCAN single point, 9 runs (cell with vacuum): from 11 s (48 atoms, 6 k-points) to 49 s (144 atoms, 6 k-points) on 16 vCPUs (AMD EPYC), summing to 3.1 min.", "r²SCAN single point, 3 runs (24 atoms): from 14 s to 17 s (both of those: 48 k-points) on 4 vCPUs (AMD EPYC), summing to 46 s.", "r²SCAN single point with band energies, 3 runs (cell with vacuum): from 43 s (72 atoms, 12 k-points, bands at 29 k-points) to 1.8 min (144 atoms, 6 k-points, bands at 17 k-points) on 16 vCPUs, summing to 3.3 min.", "r²SCAN single point with band energies, 2 runs (24 atoms, bands at 1 k-point): 8 s (30 k-points) and 9 s (36 k-points) on 4 vCPUs (AMD EPYC).", "HSE06 single point with band energies (24 atoms, 30 k-points, bands at 2 k-points): 23 s on 16 vCPUs (AMD EPYC).", "HSE06 single point, 3 runs (cell with vacuum): from 35 s (48 atoms, 6 k-points) to 1.9 min (96 atoms, 4 k-points) on 16 vCPUs, summing to 3.3 min.", "Together these used 8.9 vCPU-hours.", "These runs were for 3 cuts of its faces together."]}}